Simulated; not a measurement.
{"formula": "Sr(BF4)2", "space_group": "C2/m", "property": "relaxed structure and formation energy", "method": {"name": "r²SCAN", "program": "dft", "known_error": "On oxides and halides in our tests, it missed measured formation enthalpies by 0.07 eV per atom and volumes by 1% on average. Its competing phases and elements may have used any of our builds. Put on one zero, their energies agreed within 0.13 meV per atom in nine of ten, but about one magnetic run in fifty ended in another state."}, "notes": ["A learned potential took the relaxation's first steps, and DFT finished it. No distortion of lower symmetry was looked for, except any that an order of spins or orbitals brings, so the crystal may be unstable against one.", "The hull is built from a list of measured and predicted phases of these elements, in the same method. Most of those were relaxed by a learned potential and then loosely by DFT, which in a few left the potential's cell as it was.", "A label such as F1 counts that element's sites, in the structure's order.", "The formation energy is relative to fcc Sr (ferromagnetic in r²SCAN, unlike the real metal; the moments lower that metal by about 8 meV per Sr atom), α-rhombohedral B and F₂ molecules.", "The gap of a halide in r²SCAN is typically 25 to 35% too narrow, by our tests."], "structure": {"cell": {"a": 11.887, "b": 4.893, "c": 4.644, "beta": 111.22}, "sites": [["Sr", "2a", 0, 0, 0], ["B", "4i", 0.3468, 0, 0.3965], ["F", "4i", 0.2219, 0, 0.3138], ["F", "4i", 0.4026, 0, 0.7223], ["F", "8j", 0.1165, 0.2657, 0.7176]], "relaxed_in": "r²SCAN", "before_relaxation": {"source": "a calculated one from the Alexandria database", "space_group": "C2/m", "cell": {"a": 11.977, "b": 4.991, "c": 4.77, "beta": 110.43}, "sites": [["Sr", "2a", 0, 0, 0], ["B", "4i", 0.3461, 0, 0.3882], ["F", "4i", 0.2211, 0, 0.3061], ["F", "4i", 0.3998, 0, 0.7069], ["F", "8j", 0.1163, 0.2677, 0.7243]]}}, "values": {"formation_energy_eV_per_atom": -3.47, "energy_above_hull_meV_per_atom": 11, "cohesive_energy_eV_per_atom": 5.4, "band_gap_eV": 9.23, "gap_is_direct": false, "least_direct_gap_eV": 9.29, "density_g_per_cm3": 3.45, "volume_Å3_per_atom": 11.44, "magnetic_order": "none", "dimensions_of_bonding": 3, "is_polar": false, "nearest_neighbours_Å": {"B–F": 1.39, "Sr–F": 2.51}, "neighbours": {"Sr": "10 F (2 at 2.51, 4 at 2.58 and 4 at 2.81 Å) [4 more F at 3.37 Å]", "B": "4 F (1 at 1.39, 2 at 1.40 and 1 at 1.42 Å)", "F1": "1 B at 1.39 Å and 1 Sr at 2.51 Å", "F2": "1 B at 1.42 Å and 2 Sr at 2.81 Å", "F3": "1 B at 1.40 Å and 1 Sr at 2.58 Å"}, "lowest_mixture_of_other_formulas": [{"formula": "BF3", "space_group": "P2_1/c", "share_of_atoms": 0.727, "formation_energy_eV_per_atom": -2.998, "structure_is_from": "the Materials Project"}, {"formula": "SrF2", "space_group": "Fm-3m", "share_of_atoms": 0.273, "formation_energy_eV_per_atom": -4.24, "structure_is_from": "the Materials Project"}], "energy_above_that_mixture_meV_per_atom": -134}, "measured": ["Measured on Sr(BF4)2 (phase not stated): formation enthalpy -921 kcal/mol (298 K).", "Measured on SrB2F8 (Pbca): volume 11.90 Å³/atom (200 K, diffraction).", "Measured on SrB2F8 (Pbca): volume 14.03 Å³/atom (296 K, diffraction)."], "notes_on_the_results": {"notes": ["Through its 10 F, Sr shares edges with 2 Sr, and corners with 10 B. Through its 4 F, B shares corners with 5 Sr.", "The crystal lies 11 meV per atom above another structure of this formula, in space group Pbca. That structure has a formation energy of −3.481 eV per atom and 14.0 Å³ per atom, and is listed with 88 atoms in its primitive cell. On its own mesh of k-points, that structure's gap is 9.2 eV in r²SCAN. The Materials Project or the COD lists a sample in that space group.", "The relaxed crystal is itself among the listed phases, one built by analogy with a form of BaB₂F₈.", "No moments survive from a start with parallel spins.", "The band gap is indirect, from the zone-boundary point k = (1, 0, −0.5) to Γ. The least direct gap lies at Γ. Here k is in the reciprocal axes of the conventional cell."]}, "run_times": {"relaxation_and_ground_state": ["The learned potential PET-MAD, first guess at the structure, which DFT may not use (11 atoms): 13 s on 4 vCPUs (AMD EPYC).", "r²SCAN single point, 2 runs (11 atoms): 8 s (75 k-points, spin-polarised) and 14 s (336 k-points) on 4 vCPUs (AMD EPYC).", "r²SCAN relaxation (11 atoms, 75 k-points, 5 steps): 11 s on 4 vCPUs (AMD EPYC).", "r²SCAN single point with band energies, 2 runs (11 atoms, 75 k-points): 8 s (bands at 21 k-points) and 15 s (bands at 142 k-points) on 4 vCPUs (AMD EPYC).", "Together these used 4.6 vCPU-minutes."]}}